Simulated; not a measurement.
{"formula": "RbPbSbBr6", "space_group": "P312", "property": "effective masses", "method": {"name": "r²SCAN+rVV10 without spin–orbit coupling or phonons, as the bare bands' conductivity masses, averaged over each edge's carriers at 300 K", "program": "The DFT code and BoltzTraP2 26.3.1"}, "notes": ["A carrier's mass is the harmonic mean over directions.", "The distance to the next band is the least at one k-point, among the states within 0.1 eV of the edge.", "Spin–orbit coupling on its heavy atoms can change the masses markedly.", "The remaining notes are on the crystal's structure and ground state.", "Without spin–orbit coupling, the gap in r²SCAN+rVV10 of a halide of Tl or Pb is typically about 10% too narrow.", "With spin–orbit coupling a gap in r²SCAN+rVV10 is usually too narrow, so it needn't be nearer the real one than the gap without."], "caution": "Some of these results are doubtful; see the notes after them.", "structure": {"cell": {"a": 7.559, "c": 7.058}, "sites": [["Rb", "1a", 0, 0, 0], ["Pb", "1d", "1/3", "2/3", 0.5], ["Sb", "1f", "2/3", "1/3", 0.5], ["Br", "6l", 0.3839, 0.0208, 0.2609]], "relaxed_in": "r²SCAN+rVV10", "starting_structure": "a calculated one from the Alexandria database"}, "values": {"electron_mass_mₑ": 0.75, "electron_masses_by_direction_mₑ": {"in the ab plane": 0.63, "along c": 1.2}, "electron_density_of_states_mass_mₑ": 0.71, "effective_density_of_conduction_states_at_300_K_per_cm3": 1.5e+19, "conduction_bottom_at": "A", "distance_to_the_next_conduction_band_eV": 0.37, "hole_mass_mₑ": 4.6, "hole_masses_by_direction_mₑ": {"in the ab plane": 9.7, "along c": 2.2}, "hole_density_of_states_mass_mₑ": 5.0, "effective_density_of_valence_states_at_300_K_per_cm3": 2.8e+20, "valence_top_at": "A", "distance_to_the_next_valence_band_eV": 0.25}, "ground_state": {"method": "r²SCAN+rVV10", "program": "dft", "energy_above_hull_meV_per_atom": 54, "magnetic_order": "none"}, "notes_on_the_results": {"on_the_method": {"known_error": "We have no test on bands as narrow as its holes', whose masses depend strongly on the functional, and whose real carriers often hop as small polarons."}}, "run_times": {"this_property": ["r²SCAN+rVV10 single point with band energies (9 atoms, 36 k-points, bands at 24 k-points): 21 s on 4 vCPUs (Intel Xeon).", "r²SCAN+rVV10 single point with band energies, 4 runs (9 atoms, 36 k-points): from 12 s to 16 s (both of those: bands at 320 k-points) on 16 vCPUs, summing to 57 s.", "BoltzTraP2, band interpolation and Boltzmann transport (9 atoms, 5 bands, 288 irreducible k-points): 3 s on 4 vCPUs (AMD EPYC).", "Together these used 17 vCPU-minutes."]}}